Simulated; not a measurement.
{"formula": "Pd2Zn3Al", "space_group": "C2/c", "property": "Bader charges", "method": {"name": "r²SCAN, with Bader's analysis of the density", "program": "our DFT code", "known_error": "In our tests on over 100 crystals, our DFT code's and VASP's mean charges of an element differed by 0.01 e in the median, and by about 0.3 e at most, in perchlorates, where our DFT code's match a calculation with all the electrons."}, "notes": ["Sites are numbered by element in the order of the structure's list, and are given only where an element's atoms differ by 0.05 e or more.", "A Bader charge is not an oxidation state: in a salt it's usually smaller, and in an alloy it also counts how the atoms share the space.", "Our own script averages the atoms' charges, and gives any maximum of the density on a bond between two like atoms of a non-metal or metalloid to those atoms.", "Electrons between the atoms, as in an electride, count as an atom's unless the density has a maximum there."], "values": {"mean_charges_e": {"Pd": -1.02, "Zn": 0.16, "Al": 1.55}, "charges_of_unlike_sites_e": {"Zn1": 0.01, "Zn2": 0.24}, "mean_basin_volumes_Å3": {"Pd": 19.0, "Zn": 12.6, "Al": 8.2}}, "structure": {"cell": {"a": 5.27, "b": 8.086, "c": 8.278, "beta": 107.46}, "sites": [["Pd", "8f", 0.1738, 0.1248, 0.1004], ["Zn", "4e", 0, 0.3757, 0.25], ["Zn", "8f", 0.161, 0.3756, 0.5724], ["Al", "4e", 0, 0.8746, 0.25]], "relaxed_in": "r²SCAN", "starting_structure": "a calculated one from the Alexandria database"}, "ground_state": {"method": "r²SCAN", "program": "our DFT code", "energy_above_hull_meV_per_atom": 58, "magnetic_order": "none"}, "run_times": {"this_property": ["Our DFT code, r²SCAN single point with Bader charges (12 atoms, 480 k-points): 20 s on 16 vCPUs (AMD EPYC)."]}}